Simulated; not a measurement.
{"formula": "Ba5Ru2O9Br2", "space_group": "P6_3/mmc", "property": "band gap", "method": {"name": "HSE06, without phonons or spin–orbit coupling", "program": "dft", "known_error": "In our one test on a magnet of a 4d or 5d metal HSE06's gap was about 2 eV wider than the measured one, and in 44 magnetic insulators of 3d metals it missed by 0.7 eV on average."}, "notes": ["Whether the gap is direct is judged in the zone of the magnetic cell, which is twice as large as the crystal's primitive cell and folds its bands.", "Excitations within a partly filled d shell can absorb light far below this gap.", "The remaining notes are on the crystal's structure and ground state.", "r²SCAN can choose the wrong magnetic order, or give one to a crystal that really has none."], "caution": "The crystal's structure or ground state is in some doubt; see the notes after the results.", "values": {"band_gap_eV": 2.83, "gap_type": "indirect, but nearly direct", "least_direct_gap_eV": 2.85}, "structure": {"cell": {"a": 5.847, "c": 25.781}, "sites": [["Ba", "2c", "1/3", "2/3", 0.25], ["Ba", "4f", "1/3", "2/3", 0.0873], ["Ba", "4f", "1/3", "2/3", 0.6735], ["Ru", "4e", 0, 0, 0.1955], ["O", "6h", 0.8493, 0.6986, 0.25], ["O", "12k", 0.1598, 0.3196, 0.1588], ["Br", "4f", "1/3", "2/3", 0.546]], "relaxed_in": "r²SCAN", "starting_structure": "a calculated one from the Materials Project"}, "ground_state": {"method": "r²SCAN", "program": "dft", "energy_above_hull_meV_per_atom": 0, "band_gap_eV": 1.52, "magnetic_order": "antiferromagnetic"}, "notes_on_the_results": {"notes": ["The remaining notes are on the crystal's structure and ground state.", "The ground state leaves out spin–orbit coupling, which is strong on Ru, and can change or remove the moments, and with them the order and any gap."]}, "run_times": {"this_property": ["HSE06 single point with band energies (72 atoms, 6 k-points, bands at 3 k-points, spin-polarised): 2.7 min on 32 vCPUs (AMD EPYC)."]}}